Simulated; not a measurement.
{"formula": "SrCl2", "space_group": "Fm-3m", "property": "the optical frequencies, with the atoms that move in each", "method": {"name": "lattice dynamics at Γ, starting from the crystal as relaxed in HSEsol", "program": "our DFT code", "run_in": "HSEsol", "as_run": ["Our DFT code calculated the vibrations at Γ by perturbation theory in HSEsol, for the relaxed crystal."], "in_general": "The harmonic frequencies at the zone centre of the primitive cell are calculated in the ground state's own method and magnetic order, for a metal or an insulator. They leave out the longitudinal shift, anharmonicity and the rest of the zone, so they can't show that a crystal is stable. Against 15 or more crystals' measurements, r²SCAN's and HSE06's highest frequency was typically 2 or 3% off, more if soft. Our DFT code gives the force constants, or VASP the forces on displaced atoms, from which our own scripts take them. The scripts impose the crystal's symmetry and the acoustic sum rule, and find the modes."}, "notes": ["Our DFT code calculated the vibrations at Γ by perturbation theory in HSEsol, for the relaxed crystal."], "structure": {"cell": {"a": 6.912}, "sites": [["Sr", "4a", 0, 0, 0], ["Cl", "8c", 0.25, 0.25, 0.25]], "relaxed_in": "HSEsol", "starting_structure": "a measured one from the Crystallography Open Database"}, "values": {"lowest_optical_vibration_at_Γ_in_cm⁻¹": 143, "highest_vibration_at_Γ_without_the_longitudinal_shift_in_cm⁻¹": 184}, "notes_on_the_results": {"notes": ["Optical vibrations at Γ in cm⁻¹, each with the element that has the largest share of its kinetic energy: 143 (×3, 55% Cl), 184 (×3, 100% Cl). In a polar crystal these are the transverse frequencies.", "Each element's frequency in cm⁻¹, if one of its atoms moved in every primitive cell, all in step, with the other atoms held, as a root mean square over sites and directions: Sr 96 and Cl 150. The root mean square of all the frequencies at Γ, with the three acoustic ones as zero, is 134 cm⁻¹."]}, "run_times": {"this_calculation": ["Our DFT code, HSEsol DFPT Γ-point phonons with their ground state (3 atoms, 5×5×5 k-mesh): 83 s on 16 vCPUs (Intel Xeon)."]}}